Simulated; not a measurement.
{"formula": "C24H36N2O6", "space_group": "P-1", "property": "effective masses", "method": {"name": "r²SCAN+rVV10 without spin–orbit coupling or phonons, as the bare bands' conductivity masses, averaged over each edge's carriers at 300 K", "program": "The DFT code and BoltzTraP2 26.3.1"}, "notes": ["A carrier's mass is the harmonic mean over directions.", "The distance to the next band is the least at one k-point, among the states within 0.1 eV of the edge.", "Values are capped at 50 mₑ. A heavier mass is only rough, and the interpolation's noise can make it far too light.", "Coordinates of k are in the reciprocal axes of the conventional cell.", "The remaining notes are on the crystal's structure and ground state.", "In a crystal of molecules, the gap in r²SCAN+rVV10 was typically 35 to 45% narrower than by G₀W₀ in our tests."], "values": {"electron_mass_mₑ": 3.9, "electron_masses_by_direction_mₑ": {"at 8° from c": 1.9, "at 14° from [1−10]": 4.4, "at 10° from [110]": 42}, "electron_density_of_states_mass_mₑ": 5.3, "effective_density_of_conduction_states_at_300_K_per_cm3": 3.1e+20, "conduction_bottom_at": "zone-boundary point k = (0.5, −0.5, 0.5)", "distance_to_the_next_conduction_band_eV": 0.0, "hole_mass_mₑ": 7.1, "hole_masses_by_direction_mₑ": {"along c": 2.6, "at 20° from [1−10]": 31, "at 21° from the normal to the bc plane": "over 50"}, "hole_density_of_states_mass_mₑ": 9.6, "effective_density_of_valence_states_at_300_K_per_cm3": 7.5e+20, "valence_top_at": "zone-boundary point k = (0.5, −0.5, 0.5)", "distance_to_the_next_valence_band_eV": 0.28}, "structure": {"cell": {"a": 7.156, "b": 7.995, "c": 9.695, "alpha": 97.84, "beta": 89.23, "gamma": 93.28}, "sites": [["C", "2i", 0.0058, 0.0355, 0.4311], ["C", "2i", 0.1483, 0.0392, 0.6697], ["C", "2i", 0.1335, 0.9616, 0.8037], ["C", "2i", 0.2537, 0.5296, 0.6523], ["C", "2i", 0.3071, 0.5256, 0.789], ["C", "2i", 0.2885, 0.6383, 0.4265], ["C", "2i", 0.2779, 0.7502, 0.1995], ["C", "2i", 0.3513, 0.6343, 0.568], ["C", "2i", 0.3535, 0.7463, 0.3405], ["C", "2i", 0.4617, 0.6248, 0.8435], ["C", "2i", 0.437, 0.2731, 0.2399], ["C", "2i", 0.508, 0.7322, 0.6245], ["H", "2i", -0.0103, 0.324, 0.9758], ["H", "2i", -0.0037, 0.9808, 0.8519], ["H", "2i", 0.0019, 0.8266, 0.5497], ["H", "2i", 0.1397, 0.1767, 0.6916], ["H", "2i", 0.1423, 0.0108, 0.3821], ["H", "2i", 0.1257, 0.417, 0.0906], ["H", "2i", 0.1334, 0.4514, 0.61], ["H", "2i", 0.1499, 0.8259, 0.7845], ["H", "2i", 0.1774, 0.5459, 0.388], ["H", "2i", 0.2273, 0.4462, 0.8533], ["H", "2i", 0.2311, 0.1525, 0.9575], ["H", "2i", 0.2847, 0.0139, 0.621], ["H", "2i", 0.2885, 0.9587, 0.9856], ["H", "2i", 0.314, 0.198, 0.1997], ["H", "2i", 0.408, 0.0565, 0.8666], ["H", "2i", 0.4101, 0.1891, 0.4394], ["H", "2i", 0.4631, 0.8424, 0.3727], ["H", "2i", 0.5036, 0.6223, 0.9501], ["O", "2i", 0.0926, 0.3061, 0.0387], ["O", "2i", 0.1506, 0.6424, 0.1532], ["O", "2i", 0.3452, 0.8683, 0.1348], ["N", "2i", 0.2756, 0.0368, 0.9086]], "relaxed_in": "r²SCAN+rVV10", "starting_structure": "a measured one from the Crystallography Open Database"}, "ground_state": {"method": "r²SCAN+rVV10", "program": "dft", "energy_above_hull_meV_per_atom": 111, "magnetic_order": "none"}, "notes_on_the_results": {"notes": ["Holes, whose edge lies at the zone-boundary point k = (0.5, −0.5, 0.5): 2.59 mₑ along c, 30.9 at 20° from [1−10] and 200 at 21° from the normal to the bc plane, with a harmonic mean of 7.08. Their density-of-states mass, with all bands and valleys, is 9.62 mₑ. At the edge's own wavevector, the next band lies 0.38 eV lower. Among the states within 0.1 eV of the edge, that vertical distance falls to about 0.28 eV.", "The remaining notes are on the crystal's structure and ground state.", "Its volume ends 8% smaller than in the measured structure from which it began. The calculation leaves out thermal and zero-point expansion."], "on_the_method": {"known_error": "We have no test on crystals of molecules or on bands as narrow as its electrons' and holes', whose masses depend strongly on the functional, and whose real carriers often hop as small polarons."}}, "run_times": {"this_property": ["r²SCAN+rVV10 single point with band energies, 6 runs (68 atoms, 24 k-points): from 16 s (bands at 1 k-point) to 76 s (bands at 320 k-points) on 16 vCPUs (Intel Xeon), summing to 4.1 min.", "BoltzTraP2, band interpolation and Boltzmann transport (68 atoms, 4 bands, 437 irreducible k-points): 4 s on 4 vCPUs (AMD EPYC).", "Together these used 66 vCPU-minutes."]}}